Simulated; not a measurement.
{"formula": "TiCo5Ga4", "space_group": "P4/mmm", "property": "altermagnetism and spin splitting", "method": {"name": "r²SCAN", "program": "dft", "known_error": "Its classing of a given order agreed with a second analysis for all 137 antiferromagnets in our tests, so it is as sure as the calculated order and structure."}, "notes": ["The remaining notes are on the crystal's structure and ground state.", "r²SCAN puts the magnetic metals Cr, Fe and Co too low in energy beside many of their compounds, so one that has been made can seem unstable, most of all where that element is among its competing phases.", "r²SCAN can give a metal moments that are too large, or that the real one lacks, and can choose the wrong order."], "structure": {"cell": {"a": 2.934, "c": 13.939}, "sites": [["Ti", "1a", 0, 0, 0], ["Co", "1d", 0.5, 0.5, 0.5], ["Co", "2h", 0.5, 0.5, 0.1009], ["Co", "2h", 0.5, 0.5, 0.3016], ["Ga", "2g", 0, 0, 0.2034], ["Ga", "2g", 0, 0, 0.4011]], "relaxed_in": "r²SCAN", "starting_structure": "a calculated one from the Alexandria database"}, "values": {"is_altermagnet": false, "largest_spin_moment_within_a_sphere_μB": 0.99}, "ground_state": {"method": "r²SCAN", "program": "dft", "energy_above_hull_meV_per_atom": 61, "magnetic_order": "antiferromagnetic"}, "notes_on_the_results": {"notes": ["In the calculated order, spins are opposed in all of the Co1–Co3 pairs at 2.77 Å and in all of the Co2–Co3 pairs at 2.80 Å. An element's sites are numbered as they come in the structure. The real crystal's pattern can be another.", "It isn't an altermagnet, since a translation takes one spin's atoms to the other's, which makes the two spins' bands the same at every k-point. None of the orders that were searched is one."]}}